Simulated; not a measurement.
{"formula": "Cs4Hg2PbSn", "space_group": "Amm2", "property": "effective masses", "method": {"name": "r²SCAN without spin–orbit coupling or phonons, as the bare bands' conductivity masses, averaged over each edge's carriers at 300 K", "program": "The DFT code and BoltzTraP2 26.3.1", "known_error": "In our tests against HSE06 with spin–orbit coupling, r²SCAN's mean masses were 8% off for the electrons of 12 semiconductors and 13% off for the holes of nine, which were mostly too light."}, "notes": ["A carrier's mass is the harmonic mean over directions.", "The distance to the next band is the least at one k-point, among the states within 0.1 eV of the edge.", "The remaining notes are on the crystal's structure and ground state.", "Without spin–orbit coupling, the gap in r²SCAN of a compound of Pb, Bi or Po can be far wider than the real one, as it is in PbTe and Bi₂Te₃."], "values": {"electron_mass_mₑ": 0.67, "electron_masses_by_direction_mₑ": {"along b": 0.45, "along c": 0.68, "along a": 1.2}, "electron_density_of_states_mass_mₑ": 0.84, "effective_density_of_conduction_states_at_300_K_per_cm3": 1.9e+19, "conduction_bottom_at": "Γ", "distance_to_the_next_conduction_band_eV": 0.29, "hole_mass_mₑ": 1.2, "hole_masses_by_direction_mₑ": {"along b": 0.62, "along c": 2.1, "along a": 2.3}, "hole_density_of_states_mass_mₑ": 1.3, "effective_density_of_valence_states_at_300_K_per_cm3": 3.7e+19, "valence_top_at": "Γ", "distance_to_the_next_valence_band_eV": 0.54}, "structure": {"cell": {"a": 7.323, "b": 12.116, "c": 8.536}, "sites": [["Cs", "4d", 0, 0.1656, 0], ["Cs", "4e", 0.5, 0.1668, 0.3299], ["Hg", "4c", 0.2531, 0, 0.6688], ["Pb", "2a", 0, 0, 0.4154], ["Sn", "2b", 0.5, 0, 0.9157]], "relaxed_in": "r²SCAN", "starting_structure": "a calculated one from the Open Quantum Materials Database"}, "ground_state": {"method": "r²SCAN", "program": "dft", "energy_above_hull_meV_per_atom": 0, "magnetic_order": "none"}, "run_times": {"this_property": ["r²SCAN single point with band energies, 2 runs (8 atoms, 72 k-points): 34 s (bands at 32 k-points) and 40 s (bands at 51 k-points) on 4 vCPUs (Intel Xeon).", "r²SCAN single point with band energies, 4 runs (8 atoms, 72 k-points): from 25 s (bands at 253 k-points) to 53 s (bands at 320 k-points) on 16 vCPUs (Intel Xeon), summing to 2.6 min.", "BoltzTraP2, band interpolation and Boltzmann transport (8 atoms, 6 bands, 504 irreducible k-points): 17 s on 4 vCPUs (AMD EPYC).", "Together these used 48 vCPU-minutes."]}}